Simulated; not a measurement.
{"formula": "AuTeI", "space_group": "P2_1/c", "property": "relaxed structure and ground state", "method": {"name": "PBE+D3", "program": "dft", "in_general": "The crystal is relaxed with density functional theory in a plane-wave PAW code, using PBE+D3, with spin. That is PBE, a GGA functional, with the D3(BJ) correction for dispersion forces. DFT starts from a learned potential's guess (PET-MAD or PET-OMat) where that lies near the starting structure, and from the starting structure too where the guess goes far. A few collinear magnetic orders are tried wherever a moment survives, and the relaxation keeps the starting symmetry unless such an order lowers it. All this is at 0 K, for perfectly ordered crystals, without zero-point energy, spin–orbit coupling or a Hubbard U.", "caveats": ["Spin–orbit coupling, which is left out, may narrow this gap. In our tests on 207 iodides, pooled over methods from PBE and r²SCAN to hybrids and G₀W₀, it took 0.2 eV off the gap in the median, and up to 0.5."]}, "values": {"volume_Å3_per_atom": 31.61, "density_g_per_cm3": 7.91, "formation_energy_eV_per_atom": -0.066, "band_gap_eV": 0.78, "least_direct_gap_eV": 0.82, "magnetic_order": "none"}, "structure": {"cell": {"a": 7.025, "b": 7.536, "c": 7.433, "beta": 105.46}, "sites": [["Au", "4e", 0.0291, 0.1391, 0.2678], ["Te", "4e", 0.1885, 0.6349, 0.9879], ["I", "4e", 0.3314, 0.0899, 0.111]], "relaxed_in": "PBE+D3", "starting_structure": "a measured one from the Crystallography Open Database", "before_relaxation": {"space_group": "P2_1/c", "cell": {"a": 7.313, "b": 7.624, "c": 7.255, "beta": 106.26}, "sites": [["Au", "4e", 0.0346, 0.1395, 0.263], ["Te", "4e", 0.172, 0.6301, 0.991], ["I", "4e", 0.3242, 0.0857, 0.1108]]}}, "measured": ["Measured at an unlisted temperature: a = 7.313 Å, b = 7.624 Å, c = 7.255 Å and β = 106.26° (Fenner and Mootz, Journal of Solid State Chemistry, 1978; COD 1510182). The relaxed volume is 2.3% smaller. In the measured cell, the relaxed fractional coordinates put every atom within 0.14 Å of its measured place."], "notes_on_the_results": {"notes": ["Relaxed AuTeI: space group P2_1/c, 12 atoms in the primitive cell, 31.61 Å³ per atom, 7.91 g/cm³", "Neighbours: Au has 3 Te (1 at 2.67, 1 at 2.69 and 1 at 2.70 Å) and 2 I at 2.71 and 3.51 Å [AuTe₃I square, angles 78 to 100°; 1 more I at 3.68 Å]. Te has 3 Au (1 at 2.67, 1 at 2.69 and 1 at 2.70 Å). I has 2 Au at 2.71 and 3.51 Å (81° apart). The shortest Au–Au distance is 3.79 Å.", "The strongest bonds, judged by their lengths, form layers, and the shortest contact between those is I–I at 3.50 Å.", "DFT ends in this structure both from the starting structure and from a learned potential's guess.", "Formation energy: −0.066 eV per atom, from fcc Au (space group Fm-3m), trigonal Te (space group P3_121) and solid I₂ (space group Cmce).", "Magnetism: no moments survive from a start with parallel spins.", "Band gap (PBE+D3): 0.78 eV, indirect, from a point near k = (0.4, 0, −0.04) to a point near k = (0.51, 0, −0.24). At their nearest, the two edges' k-points lie 0.18 Å⁻¹ apart. The least direct gap is 0.82 eV, at the zone-boundary point k = (0.5, 0, 0). Spin–orbit coupling, which is left out, may narrow this gap. In our tests on 207 iodides, pooled over methods from PBE and r²SCAN to hybrids and G₀W₀, it took 0.2 eV off the gap in the median, and up to 0.5. Here k is in the reciprocal axes of the conventional cell."]}, "run_times": {"this_calculation": ["PBE+D3 single point, 4 runs (12 atoms): from 15 s (3×3×3 k-mesh, spin-polarised) to 79 s (128 k-points) on 4 vCPUs, summing to 3.2 min.", "PBE+D3 relaxation, 2 runs (12 atoms): 9 s (120 k-points, 2 steps) and 15 s (48 k-points, 11 steps) on 16 vCPUs (AMD EPYC).", "PBE+D3 relaxation, 3 runs (12 atoms): from 18 s (48 k-points, 2 steps) to 47 s (16 k-points, 7 steps) on 4 vCPUs, summing to 88 s.", "PBE+D3 single point with band energies, 2 runs (12 atoms, 60 k-points): 9 s (bands at 103 k-points) and 36 s (bands at 131 k-points) on 16 vCPUs.", "PBE+D3 single point with band energies (12 atoms, 60 k-points, bands at 20 k-points): 51 s on 4 vCPUs (Intel Xeon).", "s-dftd3, D3 dispersion energies at several volumes (12 atoms): 1 s on 4 vCPUs (AMD EPYC).", "Together these used 40 vCPU-minutes."]}}